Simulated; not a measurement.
{"formula": "LaPO4", "space_group": "P2_1/c", "property": "the elastic constants, and the bulk, shear and Young's moduli, in a hybrid", "method": {"name": "small strains in a hybrid, starting from the crystal as relaxed in PBE0", "program": "dft", "run_in": "PBE0", "as_run": ["The DFT code strained the relaxed crystal in PBE0. Its stresses are corrected for a coarse k-mesh by runs of r²SCAN."], "in_general": "The crystal is strained slightly along each independent direction, in the hybrid that relaxed it and its own magnetic order. Each cell's atoms are relaxed on a coarse k-mesh, and r²SCAN's change of stress on a fine one corrects for that, except in a magnetic or correlated insulator, or where a strain nearly closes r²SCAN's gap. The moduli are Hill's means at 0 K. The DFT code relaxes the crystal and each strained cell's atoms, and gives the stresses. Our own scripts combine them and fit the constants."}, "notes": ["The DFT code strained the relaxed crystal in PBE0. Its stresses are corrected for a coarse k-mesh by runs of r²SCAN."], "structure": {"cell": {"a": 6.498, "b": 7.1, "c": 8.274, "beta": 126.06}, "sites": [["La", "4e", 0.1857, 0.1591, 0.2845], ["P", "4e", 0.3061, 0.6623, 0.1954], ["O", "4e", 0.1163, 0.6713, 0.619], ["O", "4e", 0.1927, 0.5071, 0.25], ["O", "4e", 0.3313, 0.6046, 0.0286], ["O", "4e", 0.4221, 0.2138, 0.1298]], "relaxed_in": "PBE0", "starting_structure": "a measured one from the Crystallography Open Database"}, "values": {"bulk_modulus_in_GPa": 112, "shear_modulus_in_GPa": 53, "Young's_modulus_in_GPa": 137}, "notes_on_the_results": {"notes": ["Elastic constants in GPa (atoms relaxed under strains of about 1%, x along a and y in the plane of a and b): C₁₁ = 247, C₁₂ = 73.5, C₁₃ = 71.3, C₂₂ = 197, C₂₃ = 68.6, C₃₃ = 170, C₄₄ = 47.2, C₅₅ = 46.1, C₆₆ = 47.5, C₁₅ = −3.3, C₂₅ = −16.3, C₃₅ = −15.6, C₄₆ = −11.2.", "A polycrystal, by Hill's mean: bulk modulus 112 GPa, shear modulus 52.7 GPa, Young's modulus 137 GPa, Poisson's ratio 0.30.", "Held at the hybrid's lattice and not its own, and with its atoms relaxed, r²SCAN gives a bulk modulus of 116 GPa and a shear modulus of 53.7 GPa."]}, "run_times": {"this_calculation": ["r²SCAN relaxation in a fixed cell for the elastic constants, 9 runs (24 atoms, 60 k-points): from 27 s to 87 s (both of those: 6 steps) on 16 vCPUs (AMD EPYC), summing to 7.0 min.", "PBE0 relaxation in a fixed cell for the elastic constants, 8 runs (24 atoms, 12 k-points): from 93 s (5 steps) to 3.3 min (4 steps) on 16 vCPUs (AMD EPYC), summing to 17 min.", "r²SCAN single point for the elastic constants, 12 runs (24 atoms): from 5 s (12 k-points) to 14 s (60 k-points) on 4 vCPUs (AMD EPYC), summing to 98 s.", "r²SCAN single point for the elastic constants, 4 runs (24 atoms, 60 k-points): 5 to 7 s each on 16 vCPUs (AMD EPYC), summing to 25 s.", "Together these used 6.7 vCPU-hours."]}}